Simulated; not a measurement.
{"material": "amorphous SiO₂/largely crystalline HfO₂ with an oxide layer of 50% Na and 50% Ti", "family": "dipole layers between amorphous silica and largely crystalline hafnia", "design": {"dopant": "Ti", "codopant": "Na", "share": 50}, "added_cations_1e14_per_cm2": {"Na": 3.63, "Ti": 3.63}, "method": "Learned potentials made this structure. NEP89 quenched the two films, and PET-MAD relaxed them, and then, with every mass set to 25 u, melted the middle of the stack at 5000 K, held it at 3200 K for 4.5 ps, cooled it to 1400 K in 9 ps and then to 100 K, and relaxed it. r²SCAN in our DFT code at 500 eV (PAW, Γ point, dipole correction) then relaxed it for up to 12 steps, towards 0.12 eV/Å. Atoms tagged 0 stayed where the potentials put them, and those tagged 2 moved as one body. The undoped stacks' and crystalline oxides' values were calculated beforehand in our DFT code, with the same PAW files. A threshold shift is the vacuum step of a blank, which is the same stack with a layer of HfO₂, less this stack's.", "check_against_measurements": {"summary": "This method missed its check against measured shifts twice. At first, against the stack with no layer, only three of La, Al, Y, Mg and Sc had the right sign, where four were asked. The blank was brought in after that, and Ti, Ta, Sr and three lanthanides were tried, the last with Y standing in for them in the melt. Differences between layers were then 0.32 V off (root mean square), where 0.25 was allowed and predicting no change gives 0.44. Against the blank, ten of the 11 shifts were too negative, and two of the three measured as positive weren't reproduced. The most negative shift was about twice the largest reported for it, and for the four new elements with negative measured shifts, differences were no better than predicting none. So the check supports a large change's direction, and not its size. Most measured doses are unknown, and two values are inferred from abstracts. The other elements, and the gap, thickness and energy, are unchecked.", "properties": {"threshold shift": {"bar": "missed, with differences between layers 0.32 V off, where 0.25 was allowed and predicting no change gives 0.44, and two of three measured positive shifts not reproduced", "least_change_taken_as_resolved": "0.75 V"}}}, "limits": "There is no silicon channel, gate metal or fixed charge, and the layer was put at the interface by hand. The potentials have no explicit long-range electrostatics. PET-MAD's energies favour large dipoles more than r²SCAN's do, so it probably exaggerates differences between layers. The slab's free faces can set its gap. The melt's height is fixed by an assumed volume for each oxide, which the added thickness mostly repeats.", "zero_of_the_shifts": "The blank only adds HfO₂ to HfO₂, which should shift nothing, yet its vacuum step lies 0.26 ± 0.05 V from that of the stack with no layer, for an unknown cause. So the zero of these shifts is unsure by about that much, and those from the blank were mostly more negative than the measured ones.", "cells": 127, "threshold_shift_V": {"mean": -0.97, "standard_error": 0.075}, "added_thickness_angstrom": {"mean": 1.994, "standard_error": 0.025}, "slab_gap_r2SCAN_plus_HSE06_opening_eV": {"mean": 4.309, "standard_error": 0.054}, "energy_per_cation_from_crystalline_oxide_eV": {"mean": -0.705, "standard_error": 0.031}, "single_cells_shifts_V": [-0.07, -0.75, -1.95, -1.03, -1.1, -0.37, -0.58, -0.86, -2.14, -1.77, -1.37, -1.15, -0.93, 0.92, -1.37, -1.94, -0.33, -0.24, -0.45, -1.5, -0.75, 0.43, 0.03, -0.68, 0.06, -2.38, -2.32, -0.57, -0.74, -0.07, -1.47, -1.87, -1.74, -0.73, -1.4, -1.08, -0.04, -1.12, -2.39, -1.27, 0.03, -1.3, -2.77, 0.35, -1.53, -0.84, -1.15, -0.57, -0.83, -1.05, -1.06, -0.86, -0.67, -0.62, -0.49, -1.82, -1.07, 0.1, -2.05, -1.46, -0.5, 0.21, -3.7, 0.08, -0.35, 0.09, -2.2, -1.89, -0.87, -1.27, -0.98, 0.06, -0.62, -0.42, -2.62, -0.7, -1.05, -2.48, -0.94, -3.03, -0.82, -0.38, -0.07, 0.28, -0.47, -1.32, 0.4, -1.18, -1.65, -0.6, -1.14, 0.19, -1.52, -1.48, -0.34, -2.43, -0.17, 0.05, -1.6, -0.64, -0.89, -1.73, -1.61, -1.69, 0.16, 0.09, -0.3, -1.63, -1.21, -1.68, -1.0, -1.53, -2.34, 0.52, -1.23, -1.58, -2.86, 0.09, -1.49, -0.12, -0.76, 0.11, -0.84, -1.15, -1.09, 0.23, -0.9], "report": "Means over 127 cells, each ± its standard error. Learned potentials melted, quenched and relaxed them, and r²SCAN relaxed their middles further.\nLeft out: 1 because an atom of the melt reached an outer face.\nThreshold shift from the blank: −0.97 ± 0.08 V. Single cells scatter by 0.85 V, with quartiles of −1.51, −0.93 and −0.36 V.\nThat is a dipole of −0.35 ± 0.03 D for each added cation, counted positive where the hafnia's side is positive.\nFrom the stack with no layer, the shift would be −0.70 ± 0.08 V. The check against measurements didn't settle which zero is better.\nFormal ionic charges on the same atoms, with no electronic screening, would give −1.91 ± 0.29 V from the blank.\nIn 4 of the cells, HSE06 at fixed atoms moves the shift by −0.03 ± 0.02 V. That isn't included.\nNo measured shift was compared for Na.\nMeasured with Ti alone, in other stacks: about +0.25 V for 1 nm of its oxide (Maeng et al., Applied Physics Letters 96, 082905, 2010).\nNa: effective coordination number 4.3, with Na–O bonds of 2.39 Å. Of its oxygens, 58% also bind Si and 47% Hf. Its depths have a standard deviation of 2.3 Å.\nTi: effective coordination number 4.3, with Ti–O bonds of 1.87 Å. Of its oxygens, 38% also bind Si and 56% Hf. Its depths have a standard deviation of 1.6 Å.\nAgainst the stack with no layer, Si–O–Si bridges change by −1.3 ± 0.2 a cell, and oxygens on just one Si by +2.8 ± 0.3. Against the blank, whose HfO₂ itself opens about two bridges, they change by +0.8 ± 0.2 and −1.3 ± 0.3.\nThickness added to the stack with no layer: +1.99 ± 0.02 Å. The melt was held 1.98 Å taller, by an assumed 27.3 Å³ for each added cation with its oxygen, so this thickness mostly repeats an input.\nGap of the whole slab: 4.31 ± 0.05 eV, against 5.09 in the blank. It is r²SCAN's mean of 3.06 eV, plus the 1.25 eV that HSE06 adds in 4 of the cells.\nIn r²SCAN the highest filled state lies 94% on O, with 35% in the two unmelted outer layers. In r²SCAN the lowest empty state lies 73% on Ti, 22% on O, with 3% in the two unmelted outer layers. A state's shares are as our DFT code divides it among the atoms, and another division would give other shares.\nEnergy to take in a cation from Na₂O (space group 225, relaxed in r²SCAN in VASP) and TiO₂ (space group 136, relaxed in r²SCAN in VASP): −0.71 ± 0.03 eV. It includes what the fast quench leaves in the glass.\nr²SCAN's root mean square force on the melted atoms was 0.24 eV/Å before it relaxed them. The largest force left in a cell has a median of 0.10 eV/Å, and is at most 1.32.", "run_times": ["melt and quench of 2 cells with the learned potential PET-MAD, 64 runs (162 atoms): 1,758 to 5,861 s each on 4 vCPUs (AMD EPYC, Intel Xeon).", "r²SCAN relaxation in our DFT code, 127 runs (162 atoms): 90 to 885 s each on 16 vCPUs (AMD EPYC, Intel Xeon).", "HSE06 single point in our DFT code, 4 runs (162 atoms): 445 to 780 s each on 16 vCPUs (AMD EPYC, Intel Xeon)."]}